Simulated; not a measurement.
{"formula": "BaMgIrIn2", "space_group": "P4/mmm", "property": "relaxed structure and formation energy", "method": {"name": "r²SCAN", "program": "dft", "known_error": "On alloys and other crystals with few anions or none in our tests, it missed measured formation enthalpies by 0.05 eV per atom and volumes by 1.5% on average. Its competing phases and elements may have used any of our builds. Put on one zero, their energies agreed within 0.13 meV per atom in nine of ten, but about one magnetic run in fifty ended in another state."}, "notes": ["A learned potential took the relaxation's first steps, and DFT finished it. No distortion of lower symmetry was looked for, except any that an order of spins or orbitals brings, so the crystal may be unstable against one.", "The values with spin–orbit coupling rest on a further run, with no atom moved and the spins started along c. All the others leave it out.", "The hull is built from a list of measured and predicted phases of these elements, in the same method. Most of those were relaxed by a learned potential and then loosely by DFT, which in a few left the potential's cell as it was.", "In our tests the cohesive energies of 22 transition metals missed by 0.4 eV per atom on average, and a compound carries its elements' errors in proportion.", "The states at the Fermi level are averaged over about 0.1 eV.", "The formation energy is relative to bcc Ba, hcp Mg, fcc Ir and tetragonal In.", "Our list of phases has no other structure of this formula, so none was compared."], "caution": "Some of these results are doubtful; see the notes after them.", "values": {"formation_energy_eV_per_atom": -0.461, "energy_above_hull_meV_per_atom": 93, "cohesive_energy_eV_per_atom": 3.59, "band_gap_eV": 0.0, "states_at_fermi_level_per_eV_per_atom": 0.45, "unenhanced_sommerfeld_coefficient_mJ_per_K2_per_mol_of_atoms": 1.06, "density_g_per_cm3": 7.04, "volume_Å3_per_atom": 27.51, "magnetic_order": "ferromagnetic", "kind_of_order_is_decided_in_this_method": true, "net_moment_μB_per_formula_unit": 0.66, "formation_energy_with_spin_orbit_eV_per_atom": -0.457, "band_gap_with_spin_orbit_eV": 0.0, "states_at_fermi_level_with_spin_orbit_per_eV_per_atom": 0.47, "dimensions_of_bonding": 3, "is_polar": false, "nearest_neighbours_Å": {"Mg–Ir": 2.56, "Ir–In": 2.59, "Ba–In": 3.64}, "neighbours": {"Ba": "8 In at 3.64 Å and 4 Mg at 3.67 Å [cuboctahedron]", "Mg": "2 Ir at 2.56 Å (180° apart), 8 In at 3.64 Å and 4 Ba at 3.67 Å", "Ir": "2 Mg at 2.56 Å and 4 In at 2.59 Å", "In": "2 Ir at 2.59 Å (180° apart), 4 Ba at 3.64 Å and 4 Mg at 3.64 Å"}, "shortest_distances_of_other_pairs_Å": {"In–In": 3.67}, "lowest_mixture_of_other_formulas": [{"formula": "BaIn2", "space_group": "Imma", "share_of_atoms": 0.6, "formation_energy_eV_per_atom": -0.655, "structure_is_from": "the Materials Project"}, {"formula": "MgIr", "space_group": "Cmce", "share_of_atoms": 0.4, "formation_energy_eV_per_atom": -0.401, "structure_is_from": "the Materials Project"}], "energy_above_that_mixture_meV_per_atom": 93}, "structure": {"cell": {"a": 5.188, "c": 5.111}, "sites": [["Ba", "1a", 0, 0, 0], ["Mg", "1c", 0.5, 0.5, 0], ["Ir", "1d", 0.5, 0.5, 0.5], ["In", "2e", 0, 0.5, 0.5]], "relaxed_in": "r²SCAN", "before_relaxation": {"source": "a calculated one from the Alexandria database", "space_group": "P4/mmm", "cell": {"a": 5.229, "c": 5.132}, "sites": [["Ba", "1a", 0, 0, 0], ["Mg", "1c", 0.5, 0.5, 0], ["Ir", "1d", 0.5, 0.5, 0.5], ["In", "2e", 0, 0.5, 0.5]]}}, "notes_on_the_results": {"notes": ["DFT often gives a metal weak moments that the real one lacks, so this one's may not be real."]}, "run_times": {"relaxation_and_ground_state": ["The learned potential PET-MAD, first guess at the structure, which DFT may not use (5 atoms): 12 s on 4 vCPUs (AMD EPYC).", "r²SCAN single point, 13 runs: from 7 s (5 atoms, 250 k-points, light settings) to 26 s (10 atoms, 128 k-points, spin-polarised, light settings) on 4 vCPUs (Intel Xeon), summing to 3.6 min.", "r²SCAN single point (20 atoms, 64 k-points, spin-polarised, light settings): 25 s on 16 vCPUs (Intel Xeon).", "r²SCAN relaxation, 2 runs (5 atoms, 4 steps): 20 s (640 k-points) and 21 s (250 k-points, spin-polarised) on 4 vCPUs (Intel Xeon).", "r²SCAN single point with band energies (5 atoms, 640 k-points, bands at 168 k-points, spin-polarised): 14 s on 16 vCPUs (Intel Xeon).", "r²SCAN single point with density of states (5 atoms, 128 k-points, 1,024-point k-mesh for the density of states, spin-polarised): 35 s on 4 vCPUs (Intel Xeon).", "r²SCAN+SOC single point with density of states (5 atoms, 128 k-points, 1,024-point k-mesh for the density of states): 23 s on 16 vCPUs (AMD EPYC).", "Together these used 37 vCPU-minutes."]}}